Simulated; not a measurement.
{"subject": "AlP with Ge on 1.56% of the P sites (3.8×10²⁰ cm⁻³)", "series": ["Dopants on 1.56% of the P sites of AlP (3.8×10²⁰ cm⁻³)", "Ge on P in AlP"], "host": {"name": "AlP", "space_group": "F-43m", "conventional_vectors_ang": {"a": [5.478, 0.0, 0.0], "b": [0.0, 5.478, 0.0], "c": [0.0, 0.0, 5.478]}, "about": "Its lattice was relaxed beforehand in our DFT code, with r²SCAN.", "conduction_edge_at": "X", "valence_edge_at": "Γ"}, "cell": {"about": "One neutral dopant in a periodic cell with the undoped lattice, so the dopants form an ordered array, all of them substitutional, with no pairs, clusters or compensating defects. It doesn't show whether so much can be dissolved, or how much of it would be active in a real sample. In particular, one neutral dopant can't form a negative DX centre by taking another's electron.", "formula": "Al64P63Ge", "nearest_dopants_apart_ang": 15.5, "vectors_ang": [[0.0, 10.957, 10.957], [10.957, 0.0, 10.957], [10.957, 10.957, 0.0]]}, "structure": {"method": "r²SCAN in VASP 6.6.1 (our patched build), on a k-mesh of 3×3×3, through Γ, with our own optimiser. PBEsol first relaxed 6 starts with no symmetry in a cell of 64 atoms: the dopant on its site, with its neighbours moved out or in, with a bond broken in either of two ways, and shaken. r²SCAN then relaxed the lowest few there, each with the symmetry that it nearly had, and the best once more with no symmetry and a bond stretched. The lowest, and up to three others that might be lower at this concentration, were then relaxed in this cell. A form with less symmetry is taken only if it's lower by about 0.03 eV. In r²SCAN, a dopant whose valence differs from the replaced atom's began with a moment, and unless one is given lost it, or was lower without it. A hybrid's own relaxation, which wasn't run, might trap a carrier that this leaves free.", "site": "P site, beside 4 Al", "point_group": "3m", "keeps_the_site's_symmetry": false, "dopant's_move_ang": 0.11, "bonds_ang": ["Al 2.423", "Al 2.423", "Al 2.423", "Al 2.578"], "moment_bohr_magnetons": 1.0, "the_replaced_atom's_bonds_ang": ["Al 2.372", "Al 2.372", "Al 2.372", "Al 2.372"], "atoms_near_the_dopant_ang": ["Ge 0.000 0.000 0.000", "Al -1.334 1.520 1.334", "Al 1.520 -1.334 1.334", "Al -1.334 -1.334 -1.520", "Al 1.488 1.488 -1.488", "P -2.682 -2.682 -0.073", "P 0.073 -2.682 2.682", "P -2.682 0.073 2.682", "P 2.835 0.061 2.713", "P -2.713 0.061 -2.835", "P 0.061 2.835 2.713", "P -2.713 2.835 -0.061", "P 0.061 -2.713 -2.835", "P 2.835 -2.713 -0.061", "P 2.802 2.802 -0.038", "P 0.038 2.802 -2.802", "P 2.802 0.038 -2.802"], "other_forms": [{"energy_over_it_eV": 0.03, "site": "P site, beside 4 Al", "point_group": "-43m", "keeps_the_site's_symmetry": true, "dopant's_move_ang": 0.0, "bonds_ang": ["Al 2.441", "Al 2.441", "Al 2.441", "Al 2.441"], "moment_bohr_magnetons": 0.98}], "notes": ["Another site or form lies close, and the other methods might prefer it."]}, "lattice_strain": {"method": "r²SCAN in VASP 6.6.1 (our patched build): the doped cell's stress, less the undoped cell's and corrected for the plane waves' cutoff and the forces left on its atoms, over the host's stiffness. This is the strain that would free the cell, to first order, averaged over the dopant's orientations. It includes the free carriers' own effect. The bands below are at the undoped lattice, and the gap's further change is the undoped host's under this strain, in r²SCAN.", "known_error": "Against measured lattices, for 17 dopants in Si, Ge, diamond, GaAs, GaSb and two oxides, the median error in the strain over the dopants' density was 0.25 Å³, or 9%, with every sign right, which passed our check. In those oxides, Nb's in SrTiO₃ was 1% too large, and Sn's in In₂O₃ 37% too small. It has no layered host.", "mean_linear_strain_percent": 0.095, "linear_strain_over_the_dopants'_density_ang3": 2.49, "gap's_further_change_eV": 0.005}, "bands": {"method": "Each method is a self-consistent run in VASP 6.6.1 (our patched build) on the structure above, with a Gaussian smearing of 0.08 eV and no spin–orbit coupling. Our own script unfolds its orbitals by projecting them on the host's Bloch states. A doped cell's band edge is where most of the weight of the host's edge state has gone, so the dopant's own states may lie in the gap beyond it. Where the dopant splits degenerate states, an edge or valley is the mean of those that fold onto one k-point of the cell. Changes are from the same cell with no dopant, and an edge's own shift is against the mean potential at the cores of the host's atoms beyond the dopant's neighbours. A share on an atom is that of the weight within all the atoms' spheres. Carriers count as free where over half of their orbital (or 35%, if that gives a whole number of them) lies on the host's few states nearest the edge, or nearly all on its nearest dozen, and the edge itself holds some. Two filled orbitals that share one such state evenly count as one. The plane waves reach 430 eV, with the PAW files Al_GW, Ge_d_GW and P_GW. Levels are from the doped cell's valence edge, and their ranges are over the k-points that were run. The dopant's own are the states with over a quarter of their weight on it, within the energies that were looked at. For these levels, an edge that isn't well defined is taken as the undoped cell's, aligned by the potential at the cores, or, in a cell with no free carriers or partly filled band, as its lowest empty level, if that is higher.", "known_error": "Which of a dopant's carriers are bound, and its own levels, weren't checked against measurements, and one dopant in a cell can't be a mixture of charge states. Mo on 6.25% of In₂O₃'s In sites has no free electrons here in HSE06, though measured Mo-doped films have 2 to 5×10²⁰ cm⁻³. In our tests on F in ZnO and Al in Si, a cutoff of 620 eV with finer grids moved the meta-GGAs' change of gap, Fermi level and mass by at most 1%. For Al in 54 atoms of Si, a finer k-mesh moved HSE06's by 3%, 1% and under 1%. The array's shape matters. For 147 dopants in two shapes of cell, scaled to one concentration, r²SCAN's change of gap differed by a median of 0.012 eV (28% of it), and for one in ten by over 0.04 eV, or more than its own size.", "r²SCAN, a meta-GGA": {"k_mesh": "3×3×3, through Γ", "spin": "It was started with a moment, and the array's moments are all parallel. An edge's level is the two spins' mean.", "outcome": "It gives no free carriers.", "moment_bohr_magnetons": {"cell": 1.0, "in_the_dopant's_sphere": 0.2, "in_its_neighbours'": 0.08}, "undoped_gap_eV": 1.933, "conduction_edge": {"shift_eV": 0.011, "weight_kept_percent": 100, "on_the_dopant_percent": 0.6, "minority_spin_over_majority_eV": 0.004}, "valence_edge": {"note": "It isn't well defined, since the dopant spreads its weight over levels that lie well apart.", "split_in_the_majority_spin_between": [{"shift_eV": -0.18, "weight_percent": 10}, {"shift_eV": -0.128, "weight_percent": 35}, {"shift_eV": 0.131, "weight_percent": 23}, {"shift_eV": 0.221, "weight_percent": 31}]}, "gap_between_the_cell's_filled_and_empty_bands_at_the_k_points_run_eV": 0.204, "impurity_bands_in_the_gap": [{"spin": "majority", "mean_eV": 0.15, "range_eV": [0.09, 0.22], "filled_percent": 100, "on_the_dopant_percent": 22, "on_its_neighbours_percent": 11, "can_hold_electrons": 1}, {"spin": "minority", "mean_eV": 0.2, "range_eV": [0.1, 0.28], "filled_percent": 100, "on_the_dopant_percent": 26, "on_its_neighbours_percent": 13, "can_hold_electrons": 1}, {"spin": "minority", "mean_eV": 0.62, "range_eV": [0.49, 0.76], "filled_percent": 0, "on_the_dopant_percent": 35, "on_its_neighbours_percent": 17, "can_hold_electrons": 1}], "dopant's_own_levels": [{"shell": "p", "lies": "in the gap", "spin": "minority", "mean_eV": 0.1, "range_eV": [0.0, 0.28], "filled_percent": 100, "on_the_dopant_percent": 28}, {"shell": "p", "lies": "in the gap", "spin": "minority", "mean_eV": 0.61, "range_eV": [0.49, 0.76], "filled_percent": 1, "on_the_dopant_percent": 35}], "energies_looked_at_eV": [-0.9, 4.2]}, "TASK, a meta-GGA made for band gaps": {"k_mesh": "3×3×3, through Γ", "spin": "It was started with a moment, and the array's moments are all parallel. An edge's level is the two spins' mean.", "outcome": "It gives no free carriers.", "moment_bohr_magnetons": {"cell": 1.0, "in_the_dopant's_sphere": 0.23, "in_its_neighbours'": 0.09}, "undoped_gap_eV": 2.492, "conduction_edge": {"shift_eV": 0.009, "weight_kept_percent": 100, "on_the_dopant_percent": 0.6, "minority_spin_over_majority_eV": 0.006}, "valence_edge": {"note": "It isn't well defined, since the dopant spreads its weight over levels that lie well apart.", "split_in_the_majority_spin_between": [{"shift_eV": -0.182, "weight_percent": 11}, {"shift_eV": -0.134, "weight_percent": 35}, {"shift_eV": 0.149, "weight_percent": 22}, {"shift_eV": 0.232, "weight_percent": 31}]}, "gap_between_the_cell's_filled_and_empty_bands_at_the_k_points_run_eV": 0.371, "impurity_bands_in_the_gap": [{"spin": "majority", "mean_eV": 0.11, "range_eV": [-0.02, 0.23], "filled_percent": 100, "on_the_dopant_percent": 25, "on_its_neighbours_percent": 11, "can_hold_electrons": 2}, {"spin": "minority", "mean_eV": 0.18, "range_eV": [0.01, 0.33], "filled_percent": 100, "on_the_dopant_percent": 31, "on_its_neighbours_percent": 14, "can_hold_electrons": 2}, {"spin": "minority", "mean_eV": 0.81, "range_eV": [0.7, 0.94], "filled_percent": 0, "on_the_dopant_percent": 40, "on_its_neighbours_percent": 16, "can_hold_electrons": 1}], "dopant's_own_levels": [{"shell": "p", "lies": "in the gap", "spin": "majority", "mean_eV": 0.01, "range_eV": [-0.22, 0.19], "filled_percent": 100, "on_the_dopant_percent": 28}, {"shell": "p", "lies": "in the gap", "spin": "minority", "mean_eV": 0.17, "range_eV": [0.07, 0.33], "filled_percent": 100, "on_the_dopant_percent": 31}, {"shell": "p", "lies": "in the gap", "spin": "minority", "mean_eV": 0.8, "range_eV": [0.7, 0.94], "filled_percent": 0, "on_the_dopant_percent": 40}], "energies_looked_at_eV": [-0.9, 4.9]}, "LAK, a meta-GGA made for gaps and bonding": {"k_mesh": "3×3×3, through Γ", "spin": "It was started with a moment, and the array's moments are all parallel. An edge's level is the two spins' mean.", "outcome": "It gives no free carriers.", "moment_bohr_magnetons": {"cell": 1.0, "in_the_dopant's_sphere": 0.23, "in_its_neighbours'": 0.09}, "undoped_gap_eV": 2.398, "conduction_edge": {"shift_eV": 0.009, "weight_kept_percent": 100, "on_the_dopant_percent": 0.6, "minority_spin_over_majority_eV": 0.004}, "valence_edge": {"note": "It isn't well defined, since the dopant spreads its weight over levels that lie well apart.", "split_in_the_majority_spin_between": [{"shift_eV": -0.2, "weight_percent": 8}, {"shift_eV": -0.123, "weight_percent": 36}, {"shift_eV": 0.111, "weight_percent": 25}, {"shift_eV": 0.234, "weight_percent": 29}]}, "gap_between_the_cell's_filled_and_empty_bands_at_the_k_points_run_eV": 0.516, "impurity_bands_in_the_gap": [{"spin": "majority", "mean_eV": 0.11, "range_eV": [-0.01, 0.23], "filled_percent": 100, "on_the_dopant_percent": 24, "on_its_neighbours_percent": 12, "can_hold_electrons": 2}, {"spin": "minority", "mean_eV": 0.15, "range_eV": [0.0, 0.3], "filled_percent": 100, "on_the_dopant_percent": 29, "on_its_neighbours_percent": 15, "can_hold_electrons": 2}, {"spin": "minority", "mean_eV": 0.92, "range_eV": [0.82, 1.06], "filled_percent": 0, "on_the_dopant_percent": 38, "on_its_neighbours_percent": 20, "can_hold_electrons": 1}], "dopant's_own_levels": [{"shell": "p", "lies": "in the gap", "spin": "majority", "mean_eV": 0.05, "range_eV": [-0.09, 0.19], "filled_percent": 100, "on_the_dopant_percent": 26}, {"shell": "p", "lies": "in the gap", "spin": "minority", "mean_eV": 0.15, "range_eV": [0.04, 0.3], "filled_percent": 100, "on_the_dopant_percent": 29}, {"shell": "p", "lies": "in the gap", "spin": "minority", "mean_eV": 0.92, "range_eV": [0.82, 1.06], "filled_percent": 0, "on_the_dopant_percent": 38}], "energies_looked_at_eV": [-0.9, 4.5]}, "no_result": {"HSE06": "It wasn't run in this cell."}, "agreement": "The methods agree on the number of free carriers."}, "run_times": ["PBEsol relaxation of a doped cell in VASP, 6 runs (64 atoms): 122 to 311 s each on 8 vCPUs (AMD EPYC).", "r²SCAN relaxation of a doped cell in VASP (64 atoms): 166 s on 16 vCPUs (AMD EPYC).", "r²SCAN relaxation of a doped cell in VASP, 5 runs (64 to 128 atoms): 314 to 2,620 s each on 32 vCPUs (AMD EPYC, Intel Xeon).", "r²SCAN bands of the doped cell in VASP (128 atoms): 3,114 s on 32 vCPUs (Intel Xeon).", "r²SCAN bands of the undoped cell in VASP (128 atoms): 1,701 s on 32 vCPUs (AMD EPYC).", "TASK bands of the doped cell in VASP (128 atoms): 3,326 s on 32 vCPUs (AMD EPYC).", "TASK bands of the undoped cell in VASP (128 atoms): 2,480 s on 32 vCPUs (AMD EPYC).", "LAK bands of the doped cell in VASP (128 atoms): 3,292 s on 32 vCPUs (Intel Xeon).", "LAK bands of the undoped cell in VASP (128 atoms): 1,112 s on 32 vCPUs (AMD EPYC).", "r²SCAN stress of the doped cell in VASP (128 atoms): 4,973 s on 32 vCPUs (AMD EPYC).", "r²SCAN stress of the undoped cell in VASP (128 atoms): 1,229 s on 32 vCPUs (AMD EPYC)."]}